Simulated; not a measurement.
{"formula": "CsMnICl6", "space_group": "C2", "property": "magnetic ground state among collinear orders", "method": {"name": "r²SCAN+U+rVV10 (U = 1.7 eV on Mn)", "program": "dft", "known_error": "On oxides and halides with a U in our tests, it told rightly whether a magnet has a net moment or is an antiferromagnet in 158 of 184, missed measured ordered moments by 0.3 μB on average, and gave an order to 10 of 11 that really have none. Its competing phases and elements may have used any of our builds. Put on one zero, their energies agreed within 0.13 meV per atom in nine of ten, but about one magnetic run in fifty ended in another state."}, "notes": ["The moments are spins alone, and a site's is that within a sphere whose radius is about 0.4 of its atom's shortest bond.", "A label such as Cl1 counts that element's sites, in the structure's order.", "The values with spin–orbit coupling rest on a further run, with no atom moved and the spins started along c. All the others leave it out.", "In our tests on five chlorides and bromides, the gap in r²SCAN with a U was up to 1.5 eV too narrow."], "caution": "Some of these results are doubtful; see the notes after them.", "structure": {"cell": {"a": 8.481, "b": 9.692, "c": 7.094, "beta": 104.05}, "sites": [["Cs", "2a", 0, 0, 0], ["Mn", "2b", 0, 0.618, 0.5], ["I", "2b", 0, 0.1719, 0.5], ["Cl", "4c", 0.1272, 0.4496, 0.7061], ["Cl", "4c", 0.1482, 0.7792, 0.6979], ["Cl", "4c", 0.2255, 0.6236, 0.2756]], "relaxed_in": "r²SCAN+U+rVV10 (U = 1.7 eV on Mn)", "starting_structure": "a calculated one from the Alexandria database"}, "values": {"magnetic_order": "ferromagnetic", "kind_of_order_is_decided_in_this_method": false, "net_moment_μB_per_formula_unit": 3.0, "magnetisation_T": 0.12, "site_moments_μB": {"Mn": 3.72, "I": -0.3, "Cl1": -0.12, "Cl2": -0.05, "Cl3": -0.03}, "with_spin_orbit": {"sizes_of_spin_moments_μB": {"Mn": 3.72, "I": 0.28}, "net_spin_moment_μB_per_formula_unit": 3.05}, "without_it_on_the_same_k_points": {"sizes_of_spin_moments_μB": {"Mn": 3.72, "I": 0.3}, "net_spin_moment_μB_per_formula_unit": 3.0}, "list_of_orders": [{"order": "parallel spins", "energy_meV_per_magnetic_atom": 0}, {"order": "spins opposed in none of the Mn–Mn pairs at 6.44 Å and all at 7.09 Å", "energy_meV_per_magnetic_atom": 0.4}, {"order": "spins opposed in all of the Mn–Mn pairs at 6.44 Å and all at 7.09 Å", "energy_meV_per_magnetic_atom": 3.0}, {"order": "spins opposed in all of the Mn–Mn pairs at 6.44 Å and none at 7.09 Å", "energy_meV_per_magnetic_atom": 3.3}]}, "ground_state": {"method": "r²SCAN+U+rVV10", "program": "dft", "energy_above_hull_meV_per_atom": 140}, "notes_on_the_results": {"notes": ["By their coarse meshes of k-points, the list's energies can be several meV off.", "The crystal's relaxation moved far from the starting structure.", "The magnetic order is undecided, since the lowest states are too close to rank with confidence. One of them has opposed spins and no net moment, and the values are for another.", "This is the lowest state found from 11 collinear starts. The list's distances and energies, per Mn, are from rougher runs with fewer k-points, on the structure relaxed from parallel spins. With the full k-points, and relaxed only where that promised a gain, the best other state lies 0.5 meV per Mn higher. In the rougher runs, an opposed order at +3.3 meV per Mn has a gap in r²SCAN+U+rVV10 that is 0.08 eV wider than parallel spins'. The list leaves out further states, from +4.1 up.", "The electrons with a U may settle in several states, and this is the lowest that a search found in this cell."]}}